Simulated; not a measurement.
{"formula": "CsTaS3", "space_group": "P6_3mc", "property": "effective masses", "method": {"name": "r²SCAN+rVV10 without spin–orbit coupling or phonons, as the bare bands' conductivity masses, averaged over each edge's carriers at 300 K", "program": "The DFT code and BoltzTraP2 26.3.1"}, "notes": ["A carrier's mass is the harmonic mean over directions.", "The distance to the next band is the least at one k-point, among the states within 0.1 eV of the edge."], "caution": "Some of these results are doubtful; see the notes after them.", "structure": {"cell": {"a": 7.277, "c": 5.995}, "sites": [["Cs", "2b", "1/3", "2/3", 0], ["Ta", "2a", 0, 0, 0.2039], ["S", "6c", 0.1561, 0.8439, 0.5003]], "relaxed_in": "r²SCAN+rVV10", "starting_structure": "a calculated one from the Materials Project"}, "values": {"electron_mass_mₑ": 1.6, "electron_masses_by_direction_mₑ": {"in the ab plane": 1.8, "along c": 1.4}, "electron_density_of_states_mass_mₑ": 1.9, "effective_density_of_conduction_states_at_300_K_per_cm3": 6.4e+19, "conduction_bottom_at": "Γ", "distance_to_the_next_conduction_band_eV": 1.36, "hole_mass_mₑ": 1.2, "hole_masses_by_direction_mₑ": {"in the ab plane": 1.2, "along c": 1.3}, "hole_density_of_states_mass_mₑ": 1.2, "effective_density_of_valence_states_at_300_K_per_cm3": 3.3e+19, "valence_top_at": "Γ", "distance_to_the_next_valence_band_eV": 0.46}, "ground_state": {"method": "r²SCAN+rVV10", "program": "dft", "energy_above_hull_meV_per_atom": 13, "magnetic_order": "none"}, "notes_on_the_results": {"notes": ["The gap of these bands, 0.55 eV, is well under HSE06's with spin–orbit coupling, 1.06, so their edges may be other states than the real ones, or have other shapes.", "The remaining notes are on the crystal's structure and ground state.", "The crystal lies 13 meV per atom above another structure of this formula, one from Alexandria in space group Pnma.", "At its size, the gap in r²SCAN+rVV10 is typically 20 to 40% too narrow, by our tests, and can be under half the real one."], "on_the_method": {"known_error": "These bands' gap is far from HSE06's, which our tests don't cover, and a light band's mass can then be off by a factor of two or more."}}, "run_times": {"this_property": ["r²SCAN+rVV10 single point with band energies (10 atoms, 150 k-points, bands at 28 k-points): 22 s on 4 vCPUs (Intel Xeon).", "r²SCAN+rVV10 single point with band energies, 4 runs (10 atoms, 150 k-points): from 9 s (bands at 119 k-points) to 28 s (bands at 320 k-points) on 16 vCPUs (Intel Xeon), summing to 76 s.", "BoltzTraP2, band interpolation and Boltzmann transport (10 atoms, 2 bands, 219 irreducible k-points): 3 s on 4 vCPUs (Intel Xeon).", "Together these used 22 vCPU-minutes."]}}